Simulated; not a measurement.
{"formula": "Pd5Si", "space_group": "Cmcm", "property": "orbital make-up of the electronic states", "method": {"name": "r²SCAN, with Löwdin's projections of the states", "program": "our DFT code", "known_error": "In our tests on 61 crystals, our DFT code and VASP agreed within 0.05 eV on a centre and 1 point on a share nine times in ten, but another choice of orbitals often changes a share by 10 to 60% of itself, and typically moves a centre by 0.1 eV, or by 0.3 for an early metal's d and 0.7 for a metal's p."}, "notes": ["Our DFT code projects the states on free atoms' orbitals, made orthogonal by Löwdin's method, and our own script averages over energy, so counts and shares are approximate.", "A shell's centre is the mean energy of the middle 80% of its filled states, over all its element's atoms, and its marks are the means around their 10% and 90% points. Its count includes its share of the bonds, so a formally empty shell has one too.", "Energies are from the Fermi level, and states are counted down to −12 eV, or −17 for Si 3p. A shell may have gaps between its marks, so its centre is a mean and needn't be a level. Weight in a distant band can pull a mark far out, and the centre too.", "Densities of states are of both spins, and are converged to about 5%, except beside narrow peaks and in dips. Those at the Fermi level are averaged over about 0.1 eV, so beside a steep edge they take in its tail.", "The rest of the states lies in shells that aren't named, such as most elements' outer s, or in no orbital, as between the atoms. Most metals' empty p shells aren't projected on, so their neighbours' counts and shares take in part of that weight."], "caution": "The crystal's structure or ground state is in some doubt; see the notes after the results.", "values": {"filled_shells": {"Pd 4d": {"electrons_per_atom": 9.3, "centre_eV": -2.87, "lower_mark_eV": -5.1, "upper_mark_eV": -0.8}, "Si 3p": {"electrons_per_atom": 2.6, "centre_eV": -4.91, "lower_mark_eV": -7.2, "upper_mark_eV": -1.3}}, "states_at_the_fermi_level_per_eV_per_atom": 0.58, "mean_states_per_eV_per_atom_in_ranges_from_the_fermi_level": {"−1.5 to 0 eV": 1.27, "−0.3 to 0 eV": 0.78, "0 to 0.3 eV": 0.46, "0 to 1.5 eV": 0.35}, "shares_at_the_fermi_level_percent": {"Pd 4d": 79, "Si 3p": 7, "the rest": 14}, "states_at_the_fermi_level_per_eV_per_atom_of_its_element": {"Pd 4d": 0.55, "Si 3p": 0.24}}, "structure": {"cell": {"a": 2.911, "b": 15.833, "c": 7.603}, "sites": [["Pd", "4a", 0, 0, 0], ["Pd", "4c", 0, 0.3901, 0.25], ["Pd", "4c", 0, 0.5697, 0.25], ["Pd", "8f", 0, 0.1797, 0.0549], ["Si", "4c", 0, 0.7655, 0.25]], "relaxed_in": "r²SCAN", "starting_structure": "a calculated one from the Alexandria database"}, "ground_state": {"method": "r²SCAN", "program": "our DFT code", "energy_above_hull_meV_per_atom": 72, "magnetic_order": "none"}, "notes_on_the_results": {"notes": ["Within 1.5 eV of the Fermi level the density of states, per eV and atom and averaged over about 0.1 eV, is highest (1.76) at −0.80 eV. Within 1.5 eV of the Fermi level it is lowest (0.27) at +1.35 eV.", "The remaining notes are on the crystal's structure and ground state.", "Another structure of this formula, one built by analogy with a form of Pd₅Ge, in space group C2/m, lies 62 meV per atom below the crystal."]}, "run_times": {"this_property": ["Our DFT code, r²SCAN single point with density of states (12 atoms, 720 k-points, 4,761-point k-mesh for the density of states): 52 s on 16 vCPUs (AMD EPYC)."]}}